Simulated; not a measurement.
{"formula": "AgMg2GaSe4", "space_group": "I-42m", "property": "band gap", "method": {"name": "HSE06, without phonons or spin–orbit coupling, but for the values that name the coupling", "program": "dft", "known_error": "In our tests on 80 compounds of Cu or Ag, HSE06 missed the measured gap by 0.35 eV on average, and was usually too narrow."}, "values": {"band_gap_eV": 2.53, "gap_type": "direct", "valence_top_at": "Γ", "conduction_bottom_at": "Γ", "least_direct_gap_eV": 2.53, "band_gap_with_spin_orbit_eV": 2.47}, "structure": {"cell": {"a": 5.985, "c": 11.283}, "sites": [["Ag", "2a", 0, 0, 0], ["Mg", "4d", 0, 0.5, 0.25], ["Ga", "2b", 0, 0, 0.5], ["Se", "8i", 0.2322, 0.2322, 0.3769]], "relaxed_in": "r²SCAN+rVV10", "starting_structure": "a calculated one, made by putting other elements into a structure from the Materials Project or the Crystallography Open Database and relaxing it with the learned potential PET-OMat"}, "ground_state": {"method": "r²SCAN+rVV10", "program": "dft", "energy_above_hull_meV_per_atom": 17, "band_gap_eV": 2.0, "magnetic_order": "none"}, "notes_on_the_results": {"notes": ["The gap with spin–orbit coupling is HSE06's, less the 0.06 eV that the coupling takes from the gap in r²SCAN on this structure."]}, "run_times": {"this_property": ["HSE06 single point with band energies (8 atoms, 75 k-points, bands at 1 k-point): 59 s on 16 vCPUs (AMD EPYC).", "r²SCAN single point, 2 runs (8 atoms): 4 s (75 k-points) and 7 s (200 k-points) on 4 vCPUs (AMD EPYC).", "r²SCAN single point with band energies, 2 runs (8 atoms, 75 k-points): 5 s (bands at 3 k-points) and 13 s (bands at 49 k-points) on 4 vCPUs (AMD EPYC).", "r²SCAN+SOC single point with band energies (8 atoms, 75 k-points, with a search for the band edges): 50 s on 16 vCPUs (AMD EPYC).", "Together these used 31 vCPU-minutes.", "Of these, the runs added for a study of the band edges with spin–orbit coupling used 15 vCPU-minutes."]}}